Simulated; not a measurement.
{"formula": "BiCuIrO6", "space_group": "Pc", "property": "altermagnetism and spin splitting", "method": {"name": "r²SCAN+U (U = 3 eV on Cu)", "program": "dft", "known_error": "Its classing of a given order agreed with a second analysis for all 137 antiferromagnets in our tests, so it is as sure as the calculated order and structure."}, "notes": ["The values leave out spin–orbit coupling.", "The remaining notes are on the crystal's structure and ground state.", "The ground state's band edges weren't searched for again with spin–orbit coupling, so its gap with that may be too wide. The ground state's two gaps alone don't show whether spin–orbit coupling has inverted the bands.", "The magnetic orders were compared without spin–orbit coupling, which is strong on Ir, and can change which is lowest.", "r²SCAN+U can choose the wrong magnetic order, or give one to a crystal that really has none.", "Where Cu is beyond divalent, the gap and the moments can be false: r²SCAN with a U gave both to LaCuO₃, whose films are paramagnetic metals (Wang et al., arXiv:2504.07369, 2025).", "With a U, an order of the d orbitals can distort a crystal far more than it really does."], "caution": "The crystal's structure or ground state is in some doubt; see the notes after the results.", "structure": {"cell": {"a": 4.689, "b": 4.681, "c": 10.601, "beta": 114.64}, "sites": [["Bi", "2a", 0, 0.234, 0], ["Cu", "2a", 0.333, 0.2557, 0.3317], ["Ir", "2a", 0.6607, 0.2663, 0.6679], ["O", "2a", 0.321, 0.0897, 0.5011], ["O", "2a", 0.3635, 0.4456, 0.1735], ["O", "2a", 0.6166, 0.0583, 0.8177], ["O", "2a", 0.6778, 0.4632, 0.5097], ["O", "2a", 0.9488, 0.0147, 0.1664], ["O", "2a", 0.9945, 0.4567, 0.8189]], "relaxed_in": "r²SCAN+U (U = 3 eV on Cu)", "starting_structure": "a calculated one from the Alexandria database"}, "values": {"is_altermagnet": false, "largest_spin_moment_within_a_sphere_μB": 0.74, "best_other_order_less_best_altermagnet_meV_per_magnetic_atom": -11}, "ground_state": {"method": "r²SCAN+U", "program": "dft", "energy_above_hull_meV_per_atom": 29, "magnetic_order": "antiferromagnetic"}, "notes_on_the_results": {"notes": ["In the calculated order, spins are parallel out to 3.24 Å, and opposed in all of the Cu–Ir pairs at 3.55 Å and in all at 3.66 Å. The real crystal's pattern can be another.", "It isn't an altermagnet, since a translation takes one spin's atoms to the other's, which makes the two spins' bands the same at every k-point. Of the orders that were searched, the best altermagnet lies 11 meV per Cu or Ir atom higher. That compares the best order of each sort on the structure and k-points of the search's rougher runs, and so leaves out what each gains by relaxing.", "The remaining notes are on the crystal's structure and ground state.", "The crystal's relaxation began in space group P4_2nm with 18 atoms in the primitive cell, and didn't keep that symmetry.", "The crystal has moments on Ir, which has no U, and in our tests on such compounds so narrow a gap in r²SCAN+U was typically a seventh of HSE06's."]}}